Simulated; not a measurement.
{"fragment": "SiCl4", "formula": "SiCl4", "covered_by": "Cl*, 10 in the cell, or 7.4 a nm²", "face": "Mo₃Si(110)", "about": "Part of a network of reactions for the thermal atomic layer deposition of Mo3Si on itself. The slab was cut from the crystal at rev-vdW-DF2's lattice (a = 4.891 Å), and is 6.7 Å thick, with its lowest 44% of atoms held and Si outermost. In rev-vdW-DF2 it had the lowest surface energy of 15 endings of 5 low-index faces that aren't polar, each in its smallest cell, at chemical potentials midway between those of the film's equilibria with its two neighbouring solids. In rev-vdW-DF2's tests of this slab with Cl, CO and an adatom, a finer k-mesh than the energies' moved an energy of adsorption by up to 0.008 eV (0.5%), a wider cell (where the site was the same) by 0.005 eV (0.3%), and more held layers by 0.05 eV (3.1%), where the percentages are of those energies' mean size.", "method": "Plane-wave PAW DFT in our DFT code. rev-vdW-DF2 made the structures and vibrations, from starts that learned potentials proposed, and r²SCAN+rVV10, optB88-vdW and RPBE are single points on those structures. optB88-vdW is close kin to rev-vdW-DF2, so their agreement shows little. RPBE has no dispersion, so it binds large fragments too weakly, to the slab and to each other. A star marks what is adsorbed. Energies are electronic, with no zero-point energy unless they say so. PET-MAD ran with D3 dispersion. The slab is Mo48Si24, with its lowest 32 atoms held, in a cell of 1.35 nm² by 27.5 Å, with a dipole correction. Its k-mesh is 2×2 shifted for structures and 3×3 shifted for energies, which are extrapolated from a Gaussian smearing of 0.2 eV. Each energy had a search for lower electronic states. rev-vdW-DF2's also tested for a magnet, and the other methods have spin only where it found one. In a bond or a structure the slab's atoms are marked (s) and the layer's (l), and z is from the slab's highest atom under the layer alone. Atoms count as bonded within 1.22 times the sum of their covalent radii plus 0.1 Å, and hollows of different stacking aren't told apart. Wavenumbers are with the slab held still, so by the reduced mass the stretch of a bond to one of its atoms is too low, by up to about half where that atom is much the lighter. The layer is held still too, so the stretch of a heavy atom's bond to one of its light atoms can be several times too low. The layer's copies are spectators, and whatever the equation names is added to them. Every structure has that same count, which stay whole on the slab but are arranged anew, and its energy is taken against the layer alone, as its own search arranged it, which needn't be the lowest way. What is added can squeeze the spectators into the rest of a small cell, which can cost more than on a wide face at this coverage. Only a metal atom that is added, bare or in a complex, may bond to spectators, and not if one of its ligands is their like. Any other bond to one counts as another species, and so as another step. Whether such a layer would form, or last at a process's temperature, isn't tested here.", "the_layer_alone_in_rev-vdW-DF2": {"copies_by_their_bonds": {"Cl to 1 Mo and 1 Si": 6, "Cl to 1 Mo": 2, "Cl to 1 Si": 2}}, "known_errors": ["Against 9 binding energies of H, O and small molecules on Ru, Rh and Ir, derived from measurements, the mean absolute error was 0.33 eV (29% of the mean size) in rev-vdW-DF2, 0.49 (43%) in r²SCAN+rVV10, 0.33 (29%) in optB88-vdW and 0.29 (25%) in RPBE. In rev-vdW-DF2, all of them were too strong. RPBE's error is mostly that of NH₃ and two alkanes, which it binds too weakly or not at all. In rev-vdW-DF2, 7 differences between them of over 0.2 eV (0.61 on average) were 25% off, and 100% had the right sign. So rev-vdW-DF2 missed our pass mark (0.2 eV and 25%, with differences under 50% off and 85% right in sign). Trends between faces are barely tested. No measured case had a halogen, a precursor or a large ligand, or was on Mo or a compound.", "That check is of clean faces. Among spectators only two values were checked, water's binding among O on Ru and CO's barrier to burning among O on Rh (with 0.44 of a layer, against the measured 0.5), and the mean absolute error was 0.18 eV (20% of the mean size) in rev-vdW-DF2, 0.33 (37%) in r²SCAN+rVV10, 0.18 (21%) in optB88-vdW and 0.27 (30%) in RPBE. These are too few for a pass.", "A lower arrangement may exist. A fragment that is no step's reactant has seldom had such a start.", "Of 161 random states and tops on covered faces, a search twice as long from another seed found one lower by over 0.1 eV for 29 (18%), by 1.12 eV at most, and only a higher one for 25. It found one for 1 of the 2 that had none.", "In 14 random cases with no spin in the narrower cells, VASP's r²SCAN+rVV10 gave the saddles' heights over their two ends within 0.008 eV of this program's on average (1.0% of their mean size), and 0.04 eV at worst."], "search": "The learned potential PET-MAD relaxed 56 starts, and then 32 changes to the lowest. The starts brought the free molecule down onto the layer or into a hole in it, or took its poses from the clean face, so a lower form may lie behind a barrier. Another learned potential relaxed the lowest again. DFT relaxed 5 of the proposed structures.", "reaction": "SiCl4(g) → SiCl4*", "its_energy_eV": {"covered": {"rev-vdW-DF2": -0.34, "r²SCAN+rVV10": -0.37, "optB88-vdW": -0.47, "RPBE": 0.19, "range": "0.66 eV, 193% of their mean size (0.13 eV without RPBE)", "signs": "differ, but only by RPBE's"}, "clean": {"rev-vdW-DF2": -0.43, "r²SCAN+rVV10": -0.47, "optB88-vdW": -0.54, "RPBE": 0.3}}, "rise_from_the_clean_face_eV": {"rev-vdW-DF2": 0.1, "r²SCAN+rVV10": 0.1, "optB88-vdW": 0.07, "RPBE": -0.11, "range": "0.21 eV, of values near zero (0.03 eV without RPBE)", "signs": "differ, but only by RPBE's"}, "in_rev-vdW-DF2": {"bonded": "it lies clear of the slab", "bonded_on_the_clean_face": "no bond to the slab", "bonds_to_the_slab_Å": "none, and the nearest contact is 4.32 Å", "own_bonds_Å": {"Cl1–Si2": 2.03, "Si2–Cl3": 2.04, "Si2–Cl4": 2.04, "Si2–Cl5": 2.04}, "bader_charge_e": 0.01, "bader_charges_e": {"Cl1": -0.71, "Si2": 2.87, "Cl3": -0.72, "Cl4": -0.72, "Cl5": -0.71}, "work_function_eV": {"the_layer_alone": 5.65, "with_it": 5.59}, "wavenumbers_cm-1": "12 17 21 29 32 39 140 141 207 208 208 396 581 586 595", "to_the_nearest_spectators_Å": ["Cl3–Cl(l) 3.58", "Cl3–Cl(l) 3.59", "Cl4–Cl(l) 3.64"], "structure_Å": "Cl1 0.00 0.00 6.99; Si2 -0.01 -0.79 5.12; Cl3 0.75 0.58 3.81; Cl4 -1.92 -1.24 4.58; Cl5 1.12 -2.48 5.08; Cl(l) 1.21 3.47 1.75; Cl(l) 1.93 -1.99 1.60; Cl(l) -3.79 -1.91 1.52"}, "run_times": ["a search for a fragment's layers with the learned potential PET-MAD (92 atoms): 3,029 s on 16 vCPUs (AMD EPYC).", "anneals by molecular dynamics, and relaxations with a learned potential, and not DFT (82 atoms): 42 s on one shared H100.", "relaxations with a learned potential, and not DFT, 2 runs (82 to 87 atoms): 1 to 2 s each on one shared H100.", "rev-vdW-DF2 relaxation of a slab in our DFT code, 9 runs (82 to 87 atoms): 70 to 385 s each on 16 vCPUs (AMD EPYC, Intel Xeon).", "rev-vdW-DF2 single point on a slab in our DFT code, with a search for lower electronic states, 4 runs (82 to 87 atoms): 28 to 513 s each on 16 vCPUs (AMD EPYC, Intel Xeon).", "a search for a fragment's poses with the learned potential PET-MAD (77 atoms): 465 s on 16 vCPUs (AMD EPYC).", "a search for a fragment's poses among spectators with the learned potential PET-MAD (87 atoms): 343 s on 16 vCPUs (AMD EPYC).", "r²SCAN+rVV10 single point on a slab in our DFT code, with a search for lower electronic states, 2 runs (82 to 87 atoms): 188 to 195 s each on 16 vCPUs (AMD EPYC).", "optB88-vdW single point on a slab in our DFT code, with a search for lower electronic states, 2 runs (82 to 87 atoms): 50 to 150 s each on 16 vCPUs (AMD EPYC, Intel Xeon).", "RPBE single point on a slab in our DFT code, with a search for lower electronic states, 2 runs (82 to 87 atoms): 58 to 105 s each on 16 vCPUs (Intel Xeon).", "rev-vdW-DF2 force constants of an adsorbate by finite differences in our DFT code (87 atoms): 629 s on 16 vCPUs (AMD EPYC)."]}